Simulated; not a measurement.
{"material": "A monolayer of GeS, of SnS's type, at −2% strain along x (with y held)", "series": ["A monolayer of GeS: the strain along x (with y held) changes"], "method": "Plane-wave PAW DFT in VASP, with static nuclei and a dipole correction, for a free-standing layer. It's relaxed in r²SCAN+rVV10 at 600 eV and 10×10 k-points, and everything is relaxed again in each of r²SCAN, PBEsol and LDA. The strain is from each method's own relaxed lattice (positive is tensile), and is held. No larger cell was tried, so an antipolar or other form could lie lower. HSE06 gives single points on the r²SCAN+rVV10 structures, at 350 eV and 8×8 k-points. Levels are generalised Kohn–Sham ones, on the mesh and the lines of symmetry, or for HSE06 on its mesh and at the main method's edges and valleys. Spin–orbit coupling is left out unless it's named, and starts with spin were tried in r²SCAN+rVV10. The layer's type of structure is assumed, and it may never have been made in that form. The polar form is tested by shaking it and relaxing it again without symmetry, in one cell. A reversal is the same in every cell, on the polar form's lattice. Its path is a climbing-image elastic band without symmetry, by way of the lowest of several forms that lie midway between the polarities. Any other of those that lies under that band's top gets a band too, and the lowest top, to within 1%, is the barrier. It's tested for a lower way beside it, by its curvatures or, if it's a midway form, by a shake. HSE06's barrier is only the highest of its energies at the summits and wells of r²SCAN+rVV10's path, and not its own saddle's. Real layers switch by nuclei and moving walls, so the barrier gives no coercive field or Curie temperature. The FFT grids are set by hand, so that compared runs share them, and VASP warns wherever one is under its accurate size.", "definitions": "The layer has two puckered planes, in a rectangular cell of 4 atoms. Its polar shift is the metals' along x (armchair), against the chalcogens that they face across the layer. The polarisation is the dipole per area, from Berry phases on the straight way from no shift, and the effective charge is a metal's share of that dipole over the shift. The barrier is the top of the path over the polar form, with that form's lattice held.", "known_errors": ["Against measurements, r²SCAN+rVV10's mean absolute error, as a share of their mean, is 0.4% for lattice constants (16 values; 8% in changes between like cases, with 15 of 16 the right way; mark met); 21% for polar displacements in the types of NbOI₂ and CuInP₂S₆ (8 values, mostly too low; 33% in changes between like cases, with 5 of 5 the right way; mark missed); 5% for the metals' pairing in NbOI₂'s type (3 values, mostly too high; 16% in changes between like cases, with 3 of 3 the right way; mark met); and it's right on whether one cell is polar, antipolar or centred for 17 of 17 compounds (mark met). The marks are our own, and were set beforehand. Nearly all those measurements are of bulk crystals, and some at room temperature. They don't include the lattices of SnS, SnSe, GeS or GeSe, on which the methods differ far more.", "Polarisations and barriers weren't checked against measurements. In an early sample of these monolayers, r²SCAN+rVV10's barriers differ from the RPA's by 4.6% (4 cases, mostly above, and 8% at worst). A barrier depends steeply on the lattice. Repeats with other shakes and four times the search found no lower form, and moved the relaxed barriers by up to 0.2 meV a cell in SnS, GeSe and In₂Se₃, and 2.5 meV (0.9%) in CuInP₂S₆.", "In an early sample, Quantum ESPRESSO differs from VASP by 0.1% (2 cases, mostly below, and 0.8% at worst) in the polarisation, and 3.0% (2 cases, and 47% at worst) in the barrier. Each such percentage is the sum of the differences' sizes over the sum of the values'. A later case can differ by more than the sample's worst.", "Band edges and gaps weren't checked against measurements. These methods' gaps, HSE06's included, are usually under a free layer's quasiparticle gap."], "doubts": ["Some of these results are doubtful; see the notes after them."], "verdict": {"r²SCAN+rVV10": "The polar form is a local minimum.", "r²SCAN": "The polar form is a local minimum.", "PBEsol": "The polar form is a local minimum.", "LDA": "The polar form is a local minimum.", "methods_agree_on_whether_it_has_a_stable_polar_form": "yes"}, "form_relaxed_from_a_polar_start": {"r²SCAN+rVV10": {"lattice_A": [4.504, 3.535], "thickness_A": 2.61, "polar_shift_A": 0.643}, "r²SCAN": {"lattice_A": [4.596, 3.535], "thickness_A": 2.61, "polar_shift_A": 0.691}, "PBEsol": {"lattice_A": [3.951, 3.736], "thickness_A": 2.41, "polar_shift_A": 0.296}, "LDA": {"lattice_A": [3.885, 3.715], "thickness_A": 2.39, "polar_shift_A": 0.269}, "r²SCAN+rVV10_bonds_A": ["Ge: 1 S at 2.40, 2 S at 2.41, 2 S at 3.40"], "tension_along_x_and_y_N_per_m": {"r²SCAN+rVV10": [-0.41, -0.42], "r²SCAN": [-0.38, -0.35], "PBEsol": [-0.58, -0.6], "LDA": [-0.7, -0.66]}, "polarisation_pC_per_m": {"r²SCAN+rVV10": 540.0, "r²SCAN": 550.0, "PBEsol": 333.0, "LDA": 323.0, "HSE06": 537.0}, "effective_charge_e": {"r²SCAN+rVV10": 4.2, "r²SCAN": 4.0, "PBEsol": 5.2, "LDA": 5.4, "HSE06": 4.2}, "gap_eV": {"r²SCAN+rVV10": 1.878, "r²SCAN": 1.978, "PBEsol": 1.165, "PBEsol with spin–orbit coupling": 1.131, "LDA": 1.095, "HSE06": 2.345}, "valence_and_conduction_edges_against_the_vacuum_above_eV": {"r²SCAN+rVV10": [-5.268, -3.39], "r²SCAN": [-5.307, -3.329], "PBEsol": [-4.469, -3.304], "PBEsol with spin–orbit coupling": [-4.469, -3.338], "LDA": [-4.537, -3.443], "HSE06": [-5.486, -3.141]}, "their_places": {"r²SCAN+rVV10": ["Γ", "Γ"], "PBEsol with spin–orbit coupling": ["0.75 of the way from Γ to X", "0.80 of the way from Γ to Y"], "HSE06": ["Γ", "0.78 of the way from Γ to Y"]}}, "other_forms'_energies_on_that_lattice_meV_per_cell": {"with no polar shift": {"r²SCAN+rVV10": 754.32, "r²SCAN": 885.46, "PBEsol": 59.9, "LDA": 46.35, "HSE06": 708.9}, "with the shift turned along y": {"r²SCAN+rVV10": 738.43, "r²SCAN": 861.16, "PBEsol": 54.09, "LDA": 39.83}, "with the cell's two metals shifted opposite ways": {"r²SCAN+rVV10": 244.35, "r²SCAN": 248.32, "PBEsol": "relaxes to no shift", "LDA": "relaxes to no shift"}, "relaxed from a start with the two planes slid opposite ways, and the metals close together between the chalcogens": {"r²SCAN+rVV10": 43.37, "r²SCAN": 62.56, "PBEsol": 124.85, "LDA": 175.16}}, "reversal_with_the_lattice_held": {"barrier_meV_per_cell": {"r²SCAN+rVV10": 525.13, "r²SCAN": 603.77, "PBEsol": 54.09, "LDA": 39.83, "HSE06": 496.68}, "methods_agree_that_the_top_is_above_the_polar_form": "yes", "route": {"r²SCAN+rVV10": "By the form with the cell's two metals shifted opposite ways, with a top on each side of that.", "r²SCAN": "By the form with the cell's two metals shifted opposite ways, with a top on each side of that.", "PBEsol": "By the form with the shift turned along y, which is its top to within 0.5 meV.", "LDA": "By the form with the shift turned along y, which is its top to within 0.5 meV."}, "r²SCAN+rVV10_path": {"note": "The second half is the first one's image.", "distance_over_all_atoms_A": [0.0, 0.2, 0.41, 0.64, 1.02, 1.35], "energy_meV_per_cell": [0.0, 86.8, 354.6, 525.1, 284.4, 244.3], "polar_shift_A": [0.64, 0.55, 0.4, 0.23, 0.02, 0.0], "bonds_at_the_top_A": ["Ge: 1 S at 2.33, 1 S at 2.64, 1 S at 2.76, 1 S at 3.00, 1 S at 3.10", "Ge: 1 S at 2.36, 1 S at 2.46, 1 S at 2.47, 1 S at 3.30, 1 S at 3.31"], "largest_force_left_at_the_top_eV_per_A": 0.016}}, "r²SCAN+rVV10_structure_relaxed_from_a_polar_start": {"cell_A": [[4.504, 0.0, 0.0], [0.0, 3.5349, 0.0], [0.0, 0.0, 17.0]], "fractional_positions": {"Ge": "0.1168 0.0000 0.5769; 0.6168 0.5000 0.4231", "S": "0.4741 0.5000 0.5594; 0.9741 0.0000 0.4406"}}, "notes_on_the_results": {"doubts": ["In LDA the form with slid planes has little or no gap, so its energy depends more on the k-mesh."]}, "run_times": ["r²SCAN+rVV10 relaxation in VASP (4 atoms): 582 s on 32 vCPUs (AMD EPYC).", "r²SCAN+rVV10 relaxation in VASP, 8 runs (4 atoms): 236 to 2,294 s each on 16 vCPUs (AMD EPYC, Intel Xeon).", "r²SCAN+rVV10 single point and bands in VASP (4 atoms): 223 s on 32 vCPUs (AMD EPYC).", "r²SCAN+rVV10 elastic band in VASP, 2 runs (4 atoms): 964 to 2,289 s each on 32 vCPUs (AMD EPYC, Intel Xeon).", "r²SCAN+rVV10 Berry phases in VASP (4 atoms): 504 s on 32 vCPUs (AMD EPYC).", "r²SCAN relaxation in VASP, 8 runs (4 atoms): 267 to 818 s each on 16 vCPUs (AMD EPYC, Intel Xeon).", "r²SCAN single point and bands in VASP (4 atoms): 152 s on 32 vCPUs (AMD EPYC).", "r²SCAN elastic band in VASP, 2 runs (4 atoms): 614 to 1,926 s each on 32 vCPUs (AMD EPYC).", "r²SCAN Berry phases in VASP (4 atoms): 315 s on 32 vCPUs (Intel Xeon).", "PBEsol relaxation in VASP, 6 runs (4 atoms): 173 to 556 s each on 8 vCPUs (AMD EPYC, Intel Xeon).", "PBEsol single point and bands in VASP (4 atoms): 97 s on 16 vCPUs (AMD EPYC).", "PBEsol single point and bands with spin–orbit coupling in VASP (4 atoms): 359 s on 32 vCPUs (AMD EPYC).", "PBEsol relaxation in VASP, 2 runs (4 atoms): 306 to 531 s each on 16 vCPUs (AMD EPYC).", "PBEsol elastic band in VASP (4 atoms): 651 s on 32 vCPUs (AMD EPYC).", "PBEsol Berry phases in VASP (4 atoms): 236 s on 16 vCPUs (Intel Xeon).", "LDA relaxation in VASP, 6 runs (4 atoms): 105 to 448 s each on 8 vCPUs (AMD EPYC, Intel Xeon).", "LDA single point and bands in VASP (4 atoms): 107 s on 16 vCPUs (AMD EPYC).", "LDA relaxation in VASP, 2 runs (4 atoms): 372 to 381 s each on 16 vCPUs (AMD EPYC).", "LDA elastic band in VASP (4 atoms): 316 s on 32 vCPUs (AMD EPYC).", "LDA Berry phases in VASP (4 atoms): 221 s on 16 vCPUs (AMD EPYC).", "HSE06 single point in VASP, 4 runs (4 atoms): 517 to 1,187 s each on 32 vCPUs (AMD EPYC).", "r²SCAN+rVV10 single points with spin in VASP, 2 runs (4 atoms): 482 to 527 s each on 16 vCPUs (AMD EPYC, Intel Xeon).", "HSE06 Berry phases in VASP (4 atoms): 1,093 s on 16 vCPUs (AMD EPYC)."]}